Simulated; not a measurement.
{"formula": "KBaAsS4", "space_group": "P2_1/m", "property": "Bader charges", "method": {"name": "r²SCAN+rVV10, with Bader's analysis of the density", "program": "our DFT code", "known_error": "In our tests on over 100 crystals, our DFT code's and VASP's mean charges of an element differed by 0.01 e in the median, and by about 0.3 e at most, in perchlorates, where our DFT code's match a calculation with all the electrons."}, "notes": ["Sites are numbered by element in the order of the structure's list, and are given only where an element's atoms differ by 0.05 e or more.", "A Bader charge is not an oxidation state: in a salt it's usually smaller, and in an alloy it also counts how the atoms share the space.", "Our own script averages the atoms' charges, and gives any maximum of the density on a bond between two like atoms of a non-metal or metalloid to those atoms.", "The remaining notes are on the crystal's structure and ground state.", "The gap in r²SCAN+rVV10 is typically 20 to 30% too narrow, by our tests."], "values": {"mean_charges_e": {"K": 0.85, "Ba": 1.51, "As": 1.19, "S": -0.89}, "charges_of_unlike_sites_e": {"S1": -0.94, "S2": -0.88, "S3": -0.87}, "mean_basin_volumes_Å3": {"K": 22.2, "Ba": 26.3, "As": 13.9, "S": 33.4}}, "structure": {"cell": {"a": 6.766, "b": 6.785, "c": 8.99, "beta": 107.4}, "sites": [["K", "2e", 0.2074, 0.25, 0.4271], ["Ba", "2e", 0.2797, 0.25, 0.9596], ["As", "2e", 0.6914, 0.25, 0.7823], ["S", "2e", 0.8409, 0.25, 0.0361], ["S", "2e", 0.9094, 0.25, 0.6506], ["S", "4f", 0.5084, 0.0048, 0.2682]], "relaxed_in": "r²SCAN+rVV10", "starting_structure": "a calculated one from the Alexandria database"}, "ground_state": {"method": "r²SCAN+rVV10", "program": "our DFT code", "energy_above_hull_meV_per_atom": 0, "magnetic_order": "none"}, "run_times": {"this_property": ["Our DFT code, r²SCAN+rVV10 single point with Bader charges (14 atoms, 96 k-points): 12 s on 16 vCPUs (Intel Xeon)."]}}